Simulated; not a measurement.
{"formula": "BaMgSiO4", "space_group": "P6_3", "property": "orbital make-up of the electronic states", "method": {"name": "r²SCAN, with Löwdin's projections of the states", "program": "our DFT code", "known_error": "In our tests on 61 crystals, our DFT code and VASP agreed within 0.05 eV on a centre and 1 point on a share nine times in ten, but another choice of orbitals often changes a share by 10 to 60% of itself, and typically moves a centre by 0.1 eV, or by 0.3 for an early metal's d and 0.7 for a metal's p."}, "notes": ["Our DFT code projects the states on free atoms' orbitals, made orthogonal by Löwdin's method, and our own script averages over energy, so counts and shares are approximate.", "A shell's centre is the mean energy of the middle 80% of its filled states, over all its element's atoms, and its marks are the means around their 10% and 90% points. Its count includes its share of the bonds, so a formally empty shell has one too.", "What a shell has below the lowest energy that is counted, as in the 2s bands of N, O and F, is left out, so its count can be short.", "Energies are from the valence-band top, and states are counted down to −12 eV, or −17 for Ba 5p. A shell may have gaps between its marks, so its centre is a mean and needn't be a level. Weight in a distant band can pull a mark far out, and the centre too.", "The shares of the highest filled and the lowest empty state are means over any states that are degenerate with them. Those within 0.3 eV can differ, since a flatter band nearby can outweigh that state.", "The empty d shell of Ba is projected on for the shares, and not for the counts.", "The d shell of Ba is wide enough to take in part of the neighbours' states, so its weight in the filled states can be too high.", "These states are calculated without spin–orbit coupling, which would split Ba 5p.", "The remaining notes are on the crystal's structure and ground state.", "The gap in r²SCAN is typically 20 to 30% too narrow, by our tests."], "caution": "Some of these results are doubtful; see the notes after them.", "structure": {"cell": {"a": 9.128, "c": 8.757}, "sites": [["Ba", "2a", 0, 0, 0], ["Ba", "2b", "1/3", "2/3", 0.0172], ["Ba", "2b", "1/3", "2/3", 0.5247], ["Mg", "6c", 0.0124, 0.3317, 0.2132], ["Si", "6c", 0.0116, 0.3398, 0.8179], ["O", "6c", 0.0619, 0.3498, 0.9982], ["O", "6c", 0.0908, 0.236, 0.7326], ["O", "6c", 0.0939, 0.5343, 0.7568], ["O", "6c", 0.194, 0.7632, 0.3005]], "relaxed_in": "r²SCAN", "starting_structure": "a calculated one from the Materials Project"}, "values": {"filled_shells": {"Ba 5p": {"electrons_per_atom": 5.9, "centre_eV": -10.29, "lower_mark_eV": -10.4, "upper_mark_eV": -9.6}, "Si 3p": {"electrons_per_atom": 0.9, "centre_eV": -3.29, "lower_mark_eV": -4.1, "upper_mark_eV": -1.7}, "O 2p": {"electrons_per_atom": 5.3, "centre_eV": -1.8, "lower_mark_eV": -4.3, "upper_mark_eV": -0.2}}, "shares_within_0.3_eV_of_the_valence_band_top_percent": {"O 2p": 96, "Ba 5d": 2, "the rest": 2}, "shares_within_0.3_eV_of_the_conduction_band_bottom_percent": {"Ba 5d": 9, "O 2p": 4, "Si 3p": 1, "the rest": 86}, "shares_of_the_highest_filled_state_percent": {"O 2p": 96, "Ba 5d": 2, "the rest": 2}, "shares_of_the_lowest_empty_state_percent": {"Ba 5d": 8, "O 2p": 2, "the rest": 90}}, "ground_state": {"method": "r²SCAN", "program": "our DFT code", "energy_above_hull_meV_per_atom": 22, "magnetic_order": "none"}, "notes_on_the_results": {"notes": ["The highest energy at which Ba 5p holds most of the states is −10.05 eV, and the next band begins 4.35 eV above that.", "The rest of the states lies in shells that aren't named, such as most elements' outer s, or in no orbital, as between the atoms. At the conduction-band bottom it is so large that the named shells are a poor description. Most metals' empty p shells aren't projected on, so their neighbours' counts and shares take in part of that weight."]}, "run_times": {"this_property": ["Our DFT code, r²SCAN single point with density of states, 2 runs (42 atoms, 48 k-points, 7×7×7 k-mesh for the density of states): 88 to 95 s each on 16 vCPUs (AMD EPYC).", "Of these, the runs added for the analysis of the shells (methods run: r²SCAN) used 25 vCPU-minutes.", "Of these, the runs added for the analysis of the band edges (methods run: r²SCAN) used 23 vCPU-minutes.", "A calculation may also rest on runs that weren't added for it."]}}